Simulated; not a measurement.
{"formula": "NiRh2F11", "space_group": "Iba2", "property": "one free layer's structure and bands, and the energy to peel it off the crystal", "method": {"name": "r²SCAN+U+rVV10 (U = 2.4 eV on Ni), with HSE06 for the gap that is marked so", "program": "dft", "known_error": "Layers with moments or a Hubbard U are all but untested against measurement, and in our tests of r²SCAN+rVV10 on others its exfoliation energies lay within the wide scatter of measurements for three crystals and 35% under the one measurement for a fourth, the gaps of 11 monolayers were on average a fifth narrower than tunnelling spectra give on a substrate (which itself narrows them), and the ionisation energies of three dichalcogenides were within 0.15 eV of the usual values on a substrate, so that with the narrow gaps their affinities came out 0.4 to 0.6 eV too large, while wide-gap BN's ionisation energy was 1.5 eV too small. Those tests were all without HSE06."}, "notes": ["X lies along the layer's a, and Y along its b.", "The layer's gap and levels depend on the Hubbard U, and on the program: in our tests on three such layers, two programs' gaps differed by 0.03 to 0.5 eV.", "The layer's values leave out spin–orbit coupling.", "The free layer keeps the order of spins that it has within the crystal, and no other was tried.", "The shortest contact between the crystal's layers is F–F.", "The layer was relaxed with about 14 Å of vacuum between its images, keeping its symmetry, and wasn't tested for distortions or unstable vibrations. Its cell is converged to about 0.3% by its stress, with any steps made between relaxations in fixed cells.", "The space group and the ground state are the bulk crystal's, as are the sizes of the errors in the later notes, though their warnings about the method hold for the layer too.", "The remaining notes are on the crystal's structure and ground state.", "r²SCAN+U+rVV10 can choose the wrong magnetic order, or give one to a crystal that really has none.", "With a U, an order of the d orbitals can distort a crystal far more than it really does."], "caution": "Some of these results are doubtful; see the notes after them.", "values": {"exfoliation_energy_meV_per_Å2": 12.4, "exfoliation_energy_meV_per_atom": 31, "layer_band_gap_eV": 0.15, "layer_gap_is_direct": true, "layer_valence_top_at": "X", "layer_conduction_bottom_at": "X", "layer_band_gap_hse06_eV": 0.43, "layer_ionisation_energy_eV": 8.86, "layer_electron_affinity_eV": 8.72, "layer_magnetic_order": "ferromagnetic", "layer_net_moment_μB_per_formula_unit": 5.0, "layer_thickness_between_outermost_nuclei_Å": 5.19, "layer_strain_when_freed_percent": {"least": -0.7, "greatest": 0.0}, "layer_spacing_in_the_crystal_Å": 5.39, "shortest_contact_between_layers_Å": 2.69}, "structure": {"free_layer": {"layer_group_in_its_standard_setting": "pb2b", "cell": {"a": 7.408, "b": 9.414, "gamma": 90.0}, "columns": ["element", "x", "y", "height_Å", "moment_within_its_sphere_μB"], "atoms": [["Ni", 0.0, 0.0156, 0.0, 1.76], ["Ni", 0.0, 0.5156, 0.0, 1.76], ["Rh", 0.3093, 0.327, -1.013, 0.74], ["Rh", 0.6907, 0.827, -1.013, 0.74], ["Rh", 0.3093, 0.827, 1.013, 0.74], ["Rh", 0.6907, 0.327, 1.013, 0.74], ["F", 0.392, 0.2566, -2.596, 0.18], ["F", 0.608, 0.7566, -2.596, 0.18], ["F", 0.1161, 0.4365, -1.753, 0.04], ["F", 0.8839, 0.9365, -1.753, 0.04], ["F", 0.45, 0.4852, -1.21, 0.15], ["F", 0.55, 0.9852, -1.21, 0.15], ["F", 0.1515, 0.1631, -0.819, 0.06], ["F", 0.8485, 0.6631, -0.819, 0.06], ["F", 0.2007, 0.8873, -0.622, 0.1], ["F", 0.7993, 0.3873, -0.622, 0.1], ["F", 0.5, 0.2273, 0.0, 0.06], ["F", 0.5, 0.7273, 0.0, 0.06], ["F", 0.2007, 0.3873, 0.622, 0.1], ["F", 0.7993, 0.8873, 0.622, 0.1], ["F", 0.1515, 0.6631, 0.819, 0.06], ["F", 0.8485, 0.1631, 0.819, 0.06], ["F", 0.45, 0.9852, 1.21, 0.15], ["F", 0.55, 0.4852, 1.21, 0.15], ["F", 0.1161, 0.9365, 1.753, 0.04], ["F", 0.8839, 0.4365, 1.753, 0.04], ["F", 0.392, 0.7566, 2.596, 0.18], ["F", 0.608, 0.2566, 2.596, 0.18]], "relaxed_in": "r²SCAN+U+rVV10 (U = 2.4 eV on Ni)"}, "bulk_crystal": {"cell": {"a": 7.462, "b": 10.775, "c": 9.412}, "sites": [["Ni", "4a", 0, 0, 0], ["Rh", "8c", 0.1902, 0.4073, 0.1899], ["F", "4b", 0, 0.5, 0.2904], ["F", "8c", 0.0471, 0.3854, 0.0342], ["F", "8c", 0.1109, 0.2626, 0.2698], ["F", "8c", 0.1201, 0.1617, 0.5786], ["F", "8c", 0.1511, 0.0714, 0.8511], ["F", "8c", 0.2037, 0.0576, 0.1238]], "relaxed_in": "r²SCAN+U+rVV10 (U = 2.4 eV on Ni)", "starting_structure": "a calculated one from the Alexandria database"}}, "ground_state": {"method": "r²SCAN+U+rVV10", "program": "dft", "energy_above_hull_meV_per_atom": 83, "magnetic_order": "ferromagnetic", "kind_of_order_is_decided_in_this_method": false}, "notes_on_the_results": {"notes": ["Where the edges lie is less sure than the gap, since other valleys may come close.", "In HSE06, by the DFT code, at the same positions and without spin–orbit coupling, the layer's gap is 0.43 eV. The crystal's gap in HSE06 is 0.38 eV.", "Its electrons with a Hubbard U keep the orbitals that they fill in the crystal.", "The remaining notes are on the crystal's structure and ground state.", "The crystal's relaxation began in space group Ibam with 28 atoms in the primitive cell, and didn't keep that symmetry.", "The magnetic order is undecided, since an order that lay near or below parallel spins in rougher runs has no final run on this structure.", "The crystal has moments on Rh, which has no U, and in our tests on such compounds so narrow a gap in r²SCAN+U+rVV10 was typically a seventh of HSE06's.", "The ground state leaves out spin–orbit coupling, which is strong on Rh, and can change or remove the moments, and with them the order and any gap."]}, "run_times": {"this_property": ["r²SCAN+U+rVV10 single point, 8 runs (spin-polarised): from 51 s (28 atoms, 20 k-points, cell with vacuum) to 3.6 min (56 atoms, 80 k-points) on 16 vCPUs (AMD EPYC), summing to 18 min.", "r²SCAN+U+rVV10 relaxation in a fixed cell, 4 runs (28 atoms, 20 k-points, spin-polarised, cell with vacuum): from 89 s (5 steps) to 1.8 min (6 steps) on 16 vCPUs (AMD EPYC), summing to 6.5 min.", "r²SCAN+U+rVV10 single point with band energies, 3 runs (28 atoms, 20 k-points, spin-polarised, cell with vacuum): from 95 s (bands at 10 k-points) to 2.0 min (bands at 16 k-points) on 16 vCPUs (AMD EPYC), summing to 5.4 min.", "HSE06 single point, 2 runs (28 atoms, 4 k-points, spin-polarised, cell with vacuum): 60 to 62 s each on 32 vCPUs (AMD EPYC).", "PBEsol+U single point, 10 runs (28 atoms, spin-polarised): from 29 s (2×2×2 k-mesh) to 99 s (4 k-points, cell with vacuum) on 4 vCPUs (AMD EPYC), summing to 9.8 min.", "PBEsol+U search for the lowest filling of the orbitals, 2 runs (28 atoms, spin-polarised, light settings): 3.7 min (2×2×2 k-mesh) and 12 min (4 k-points, cell with vacuum) on 4 vCPUs (AMD EPYC).", "HSE06 single point with band energies (28 atoms, 4 k-points, bands at 5 k-points, spin-polarised, cell with vacuum): 2.2 min on 32 vCPUs (AMD EPYC).", "HSE06 single point with band energies, 3 runs (28 atoms, 3×3×3 k-mesh, spin-polarised): from 2.3 min to 3.2 min (both of those: bands at 4 k-points) on 16 vCPUs, summing to 8.1 min.", "Together these used 14 vCPU-hours."]}}